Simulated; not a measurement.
{"formula": "InU3O10", "space_group": "P-1", "property": "magnetic ground state among collinear orders", "method": {"name": "r²SCAN+U (U = 1 eV on uranium)", "program": "dft", "known_error": "On oxides and halides of Ce and uranium we have tested it on only two measured magnets, which are too few to give its error."}, "notes": ["The moments are spins alone, and a site's is that within a sphere whose radius is about 0.4 of its atom's shortest bond.", "A label such as U1 counts that element's sites, in the structure's order.", "The values with spin–orbit coupling rest on a further run, with no atom moved and the spins started along c. All the others leave it out. A small change in an actinide's spin doesn't show that the coupling matters little.", "The moments on uranium are the spins alone, without the orbital moment, which opposes the spin and is usually as large or larger. The real moments on uranium, and their order, may be quite different, or they may vanish.", "In our tests on UO₂, CeO₂ and CeF₃, the gap in r²SCAN+U was about 1 to 3 eV too narrow (against the measured gaps in Chen and Kaltsoyannis, J. Phys. Chem. C 126, 11426, 2022; Lukens et al., Chemical Science, 2023; and Itoh et al., Journal of Luminescence, 2009).", "With spin–orbit coupling a gap in r²SCAN+U is usually too narrow, so it needn't be nearer the real one than the gap without."], "caution": "Some of these results are doubtful; see the notes after them.", "values": {"magnetic_order": "antiferromagnetic", "kind_of_order_is_decided_in_this_method": false, "net_moment_μB_per_formula_unit": 0.0, "site_moments_μB": {"U1": [0.86, -0.86], "O1": [0.03, -0.03]}, "with_spin_orbit": {"sizes_of_spin_moments_μB": {"U": {"from": 0.0, "to": 0.8}}}, "without_it_on_the_same_k_points": {"sizes_of_spin_moments_μB": {"U": {"from": 0.0, "to": 0.86}}}, "list_of_orders": [{"order": "the ground state's order (spins opposed in half of the U1–U1 pairs at 5.65 Å and all at 7.71 Å)", "energy_meV_per_magnetic_atom": -0.4}, {"order": "spins opposed in half of the U1–U1 pairs at 5.65 Å and none at 7.71 Å", "energy_meV_per_magnetic_atom": -0.4}, {"order": "spins opposed in all of the U1–U1 pairs at 5.65 Å and all at 7.71 Å", "energy_meV_per_magnetic_atom": -0.1}, {"order": "spins opposed in none of the U1–U1 pairs at 5.65 Å and all at 7.71 Å", "energy_meV_per_magnetic_atom": 0.0}, {"order": "parallel spins", "energy_meV_per_magnetic_atom": 0}]}, "structure": {"cell": {"a": 5.646, "b": 5.654, "c": 7.712, "alpha": 70.74, "beta": 70.46, "gamma": 72.93}, "sites": [["In", "1a", 0, 0, 0], ["U", "1b", 0, 0, 0.5], ["U", "2i", 0.4693, 0.5419, 0.2381], ["O", "2i", 0.1085, 0.8962, 0.2509], ["O", "2i", 0.2378, 0.3208, 0.3537], ["O", "2i", 0.3024, 0.2393, 0.8621], ["O", "2i", 0.3089, 0.6813, 0.9599], ["O", "2i", 0.3171, 0.7041, 0.5399]], "relaxed_in": "r²SCAN+U (U = 1 eV on uranium)", "starting_structure": "a guess, made by putting other elements into another crystal's structure, and relaxing or resizing it with learned potentials"}, "ground_state": {"method": "r²SCAN+U", "program": "dft", "energy_above_hull_meV_per_atom": 0}, "notes_on_the_results": {"notes": ["By their coarse meshes of k-points, the list's energies can be several meV off.", "The lowest orders that were compared lie within 1 meV per magnetic atom of each other, so in this method the crystal would order only below about 10 K, if at all, unless other pairs of spins couple more strongly.", "The magnetic order is undecided, since the lowest states are too close to rank with confidence. One of them has a net moment of 1.0 μB per formula unit, and the values are for another. Spins are opposed in half of the U1–U1 pairs at 5.65 Å and in all at 6.72 Å. The spins form alternating (011) layers, 4.8 Å apart.", "This is the lowest state found from nine collinear starts. The list's distances and energies, per magnetic atom, are from rougher runs with fewer k-points, on the structure relaxed from parallel spins. With the full k-points, and relaxed only where that promised a gain, this state lies 0.4 meV per magnetic atom below parallel spins. Relaxing this order promised next to no gain, so its structure is the one to which the parallel start relaxed. The list leaves out further states, from 0.0 up. The atoms that count as magnetic here are 1/3 of the U.", "The electrons with a U may settle in several states, and this is the lowest that a search found in this cell."]}}